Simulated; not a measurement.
{"material": "amorphous La₂Si₂O₇", "defect": "holes trapped by the film itself, singly and as a closed-shell pair", "method": "These results are calculated by density functional theory, in the hybrid HSE06 unless a key names another functional. The film is modelled by 6 periodic cells, with no surface, which were chosen from 8 for a low energy, a wide gap and few dangling bonds. First the learned potential PET-MAD-S 1.6 quenched them from the melt at about 70 K/ps, with springs to keep hot anions from pairing. r²SCAN then aged each by keeping whichever of over 100 local disturbances lowered it, and r²SCAN+rVV10 relaxed it to zero stress. Plain r²SCAN then relaxed its atoms once more. Each site is one cell, with the deepest trap that was found in it at each charge. A pair can lie elsewhere than a single carrier, or switch several bonds, so U needn't be one trap's. Our plane-wave PAW DFT code relaxed each charge at fixed volume and spin, first in r²SCAN (500 eV) from distorted starts and from the neighbouring charges' structures, and then in HSE06 (450 eV) from the best of those, at Γ. Spin–orbit coupling and zero-point motion are left out. Charged cells have Kumagai and Oba's correction, and vertical levels that of Gake et al., both in our own code, with the film's dielectric constants from perturbation theory in r²SCAN, at Γ in one to three of its cells.", "known_error": "In our tests, mostly on vacancies, H and main-group guests in oxides and nitrides, a site's thermodynamic level in HSE06 moved by 0.05 eV in VASP at the same structures (root mean square), by 0.2 in a cell four times as large, and by 0.2 with 60% more starts, which moved a mean of six sites by 0.1. Most hardly moved, and a few by 1 eV or more. Those starts moved HSE06's vertical levels by 0.4 eV, and formation energies in both HSE06 and r²SCAN by 0.2, apart from two sites in Si₃N₄. Where we compared them, HSE06's gaps of such cells lay from about 1.5 eV under measured ones (SiO₂ and AlN) to about 1 over (Nb₂O₅), so whether a level near an edge is in a real film's gap isn't settled.", "check_against_measurements": "In HSE06, eleven vertical levels in amorphous oxides were 0.9 eV from measured absorption, photoemission and detrapping energies (root mean square), which misses our bar of 0.6, though an absorption also has the attraction that these leave out. The error in a change was 1.2 eV, against 2.1 for predicting none. HSE06's thermodynamic levels in two silicate glasses failed against redox potentials in melts: under 80% of pairs were in order, and changes were worse than predicting none. A melt compensates each charge and these cells don't, and the errors follow the defect's charge, by about 1 eV for each unit.", "definitions": "A level is the Fermi level at which two relaxed charges are equal in energy, whatever barrier lies between them. A vertical level keeps the atoms of its first charge, and has no attraction between electron and hole. Each method's edges are its own highest filled and lowest empty levels of the same cell with nothing added. They can be tail states, and they and the film's own traps can lie on the miscoordinated atoms that a fast quench leaves. U is the level at which a charge gains an electron less that at which it loses one. A carrier counts as spread if under about half of it lies in a sphere of 15 atoms' volume. So small a cell can't hold a shallow, hydrogen-like state. A state with no unpaired electron is spin-restricted. Each method has its own state of each charge, which is the lowest that it found, except that one with a spread carrier has to be 0.7 eV lower to count. Charges that weren't tried can be lower, as the film itself can trap further carriers. A bond is any contact within 0.45 Å of the covalent radii's sum that no third atom bridges at over 80°.", "charges_tried": ["+2", "+1", "0"], "sites": 6, "levels": [{"charges": "+2/+1", "above_valence_edge_in_hse06_ev": {"mean": 1.79, "standard_deviation": 0.44, "sites": 6}, "below_conduction_edge_in_hse06_ev": {"mean": 4.05, "standard_deviation": 0.43, "sites": 6}, "above_valence_edge_by_site_in_hse06_ev": [2.53, 1.34, 1.49, 1.96, 1.92, 1.5], "above_valence_edge_in_r2scan_ev": {"mean": 0.86, "standard_deviation": 0.48, "sites": 6}}, {"charges": "+1/0", "above_valence_edge_in_hse06_ev": {"mean": 1.02, "standard_deviation": 0.19, "sites": 6}, "below_conduction_edge_in_hse06_ev": {"mean": 4.81, "standard_deviation": 0.36, "sites": 6}, "above_valence_edge_by_site_in_hse06_ev": [0.81, 0.93, 0.95, 1.03, 1.04, 1.38], "above_valence_edge_in_r2scan_ev": {"mean": 0.32, "standard_deviation": 0.19, "sites": 6}}, {"charges": "+2/0", "above_valence_edge_in_hse06_ev": {"mean": 1.41, "standard_deviation": 0.2, "sites": 6}, "below_conduction_edge_in_hse06_ev": {"mean": 4.43, "standard_deviation": 0.28, "sites": 6}, "above_valence_edge_by_site_in_hse06_ev": [1.67, 1.13, 1.22, 1.49, 1.48, 1.44], "above_valence_edge_in_r2scan_ev": {"mean": 0.59, "standard_deviation": 0.25, "sites": 6}}], "vertical_levels": [{"from_charge": "+1", "to_charge": "0", "above_valence_edge_in_hse06_ev": {"mean": 2.9, "standard_deviation": 0.3, "sites": 6}, "below_conduction_edge_in_hse06_ev": {"mean": 2.94, "standard_deviation": 0.44, "sites": 6}, "above_valence_edge_by_site_in_hse06_ev": [2.61, 2.71, 2.77, 3.08, 2.79, 3.41]}], "u_by_charge_in_hse06_ev": {"+1": {"mean": -0.77, "standard_deviation": 0.55, "sites": 6}}, "states_in_hse06": [{"charge": "+2", "sites_by_where_its_carriers_lie": {"bound": 6}, "sites_where_it_is_the_lowest_of_the_charges_tried_somewhere_in_the_gap": 6, "sites_by_unpaired_electrons": {"0": 6}, "sites_with_a_new_bond_between_anions": {"O–O": 6}}, {"charge": "+1", "sites_by_where_its_carriers_lie": {"bound": 6}, "sites_where_it_is_the_lowest_of_the_charges_tried_somewhere_in_the_gap": 0, "sites_by_unpaired_electrons": {"1": 6}, "sites_by_element_with_most_spin": {"O": 6}}, {"charge": "0", "sites_where_it_is_the_lowest_of_the_charges_tried_somewhere_in_the_gap": 6, "sites_by_unpaired_electrons": {"0": 6}}], "film": {"cells": 6, "atoms_in_a_cell": {"La": 20, "O": 70, "Si": 20}, "atoms_of_all_its_cells_by_number_of_bonds_in_r2scan": {"La": {"6": 12, "7": 42, "8": 59, "9": 7}, "O": {"2": 26, "3": 247, "4": 147}, "Si": {"4": 120}}, "density_in_r2scan_rvv10_g_per_cm3": 4.7, "static_dielectric_constant_in_r2scan": 13.55, "electronic_dielectric_constant_in_r2scan": 3.26, "gap_in_hse06_ev": 5.83, "gap_in_r2scan_ev": 4.61}, "run_times": ["a batch of r²SCAN relaxations in our DFT code, 68 runs (110 atoms): 13 to 488 s each on 16 vCPUs (AMD EPYC).", "a batch of HSE06 relaxations in our DFT code, 38 runs (110 atoms): 52 to 2,235 s each on 16 vCPUs (AMD EPYC).", "a batch of HSE06 single points in our DFT code, 6 runs (110 atoms): 44 to 148 s each on 16 vCPUs (AMD EPYC)."]}